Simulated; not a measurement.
{"formula": "Ce2YI6", "space_group": "C2/m", "property": "a calculation that gave no result", "of": {"calculation": "relaxation and ground state"}, "method": {"name": "r²SCAN+rVV10", "program": "dft"}, "structure": {"cell": {"a": 17.535, "b": 4.208, "c": 11.595, "beta": 115.87}, "sites": [["Ce", "4i", 0.3219, 0, 0.6492], ["Y", "2a", 0, 0, 0], ["I", "4i", 0.0229, 0, 0.2789], ["I", "4i", 0.3223, 0, 0.3733], ["I", "4i", 0.3603, 0, 0.952]], "relaxed_in": null, "starting_structure": "a calculated one from the Alexandria database"}, "notes_on_the_results": {"notes": ["The electrons settled in another state when the bands were calculated."]}, "run_times": {"relaxation_and_ground_state": ["The learned potential PET-MAD, first guess at the structure, which DFT may not use (9 atoms): 16 s on 4 vCPUs (AMD EPYC).", "r²SCAN+rVV10 single point, 2 runs (9 atoms, 36 k-points, spin-polarised): 4.7 to 4.9 min each on 4 vCPUs (Intel Xeon).", "r²SCAN+rVV10 single point, 16 runs (spin-polarised, light settings): from 31 s (9 atoms, 81 k-points) to 10 min (18 atoms, 40 k-points) on 16 vCPUs, summing to 51 min.", "r²SCAN+rVV10 relaxation, 6 runs (spin-polarised): from 5.8 min (9 atoms, 60 k-points, 3 steps) to 23 min (9 atoms, 54 k-points, 8 steps) on 16 vCPUs, summing to 76 min.", "r²SCAN+rVV10 relaxation, 2 runs (18 atoms, spin-polarised, 5 steps): 19 min (60 k-points) and 55 min (144 k-points) on 32 vCPUs (Intel Xeon).", "r²SCAN+rVV10 relaxation, with its SCF unconverged, 2 runs (9 atoms, spin-polarised): 2.3 min (60 k-points) and 3.7 min (54 k-points) on 16 vCPUs (Intel Xeon).", "r²SCAN+rVV10 single point (9 atoms, 96 k-points, light settings): 29 s on 4 vCPUs (Intel Xeon).", "r²SCAN+rVV10 single point, 6 runs (spin-polarised, light settings): from 77 s (18 atoms, 40 k-points) to 3.7 min (18 atoms, 48 k-points) on 16 vCPUs (Intel Xeon), summing to 14 min.", "r²SCAN+rVV10 single point with band energies, 4 runs (18 atoms, 144 k-points, bands at 138 k-points, spin-polarised): 9.8 to 14 min each on 16 vCPUs, summing to 46 min.", "r²SCAN+rVV10 single point with band energies (18 atoms, 144 k-points, bands at 138 k-points, spin-polarised): 17 min on 32 vCPUs (Intel Xeon).", "Together these used 101 vCPU-hours."]}}